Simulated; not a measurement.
{"formula": "Ba4Pd", "space_group": "P2/m", "property": "relaxed structure and formation energy", "method": {"name": "r²SCAN+rVV10", "program": "dft", "known_error": "On crystals of molecules or chains in our tests, it missed measured formation enthalpies by 0.07 eV per atom and volumes by 3% on average. Its competing phases and elements may have used any of our builds. Put on one zero, their energies agreed within 0.13 meV per atom in nine of ten, but about one magnetic run in fifty ended in another state."}, "notes": ["A learned potential took the relaxation's first steps, and DFT finished it. No distortion of lower symmetry was looked for, except any that an order of spins or orbitals brings, so the crystal may be unstable against one.", "The hull is built from a list of measured and predicted phases of these elements, in the same method. Most of those were relaxed by a learned potential and then loosely by DFT, which in a few left the potential's cell as it was.", "In our tests the cohesive energies of 22 transition metals missed by 0.4 eV per atom on average, and a compound carries its elements' errors in proportion.", "The states at the Fermi level are averaged over about 0.1 eV.", "A label such as Ba1 counts that element's sites, in the structure's order.", "r²SCAN+rVV10 can give a metal moments that are too large, or that the real one lacks, and can choose the wrong order."], "caution": "Some of these results are doubtful; see the notes after them.", "structure": {"cell": {"a": 7.475, "b": 4.728, "c": 7.491, "beta": 97.2}, "sites": [["Ba", "2m", 0.266, 0, 0.7125], ["Ba", "2n", 0.224, 0.5, 0.1991], ["Pd", "1a", 0, 0, 0]], "relaxed_in": "r²SCAN+rVV10", "before_relaxation": {"source": "a calculated one from the Open Quantum Materials Database", "space_group": "P2/m", "cell": {"a": 7.48, "b": 4.631, "c": 7.738, "beta": 90.55}, "sites": [["Ba", "2m", 0.2524, 0, 0.6788], ["Ba", "2n", 0.232, 0.5, 0.1711], ["Pd", "1a", 0, 0, 0]]}}, "values": {"formation_energy_eV_per_atom": -0.272, "energy_above_hull_meV_per_atom": 0, "cohesive_energy_eV_per_atom": 2.94, "band_gap_eV": 0.0, "states_at_fermi_level_per_eV_per_atom": 0.48, "unenhanced_sommerfeld_coefficient_mJ_per_K2_per_mol_of_atoms": 1.14, "density_g_per_cm3": 4.15, "volume_Å3_per_atom": 52.53, "magnetic_order": "ferromagnetic", "kind_of_order_is_decided_in_this_method": false, "net_moment_μB_per_formula_unit": 0.3, "dimensions_of_bonding": 1, "is_polar": false, "nearest_neighbours_Å": {"Ba–Pd": 3.11}, "neighbours": {"Ba1": "1 Pd at 3.11 Å", "Ba2": "2 Pd at 3.16 Å (97° apart)", "Pd": "6 Ba (2 at 3.11 and 4 at 3.16 Å) [octahedron, angles 83 to 97°]"}, "lowest_mixture_of_other_formulas": [{"formula": "Ba10Pd3", "space_group": "C2", "share_of_atoms": 0.867, "formation_energy_eV_per_atom": -0.3, "structure_is_from": "our own calculations"}, {"formula": "Ba", "share_of_atoms": 0.133}], "energy_above_that_mixture_meV_per_atom": -13}, "notes_on_the_results": {"notes": ["A rougher run with slight opposed spins ended close enough in energy to parallel spins that those may not be the lowest, so the kind of order isn't decided.", "The strongest bonds, judged by their lengths, form chains, and the shortest contact between those is Ba–Ba at 4.46 Å.", "The formation energy is relative to bcc Ba and fcc Pd (ferromagnetic in r²SCAN+rVV10, unlike the real metal; the moments lower that metal by about 10 meV per Pd atom).", "Another structure of this formula, one built by analogy with a form of PdCl₄, in space group C2/c, lies 11 meV per atom above the crystal.", "The Ba–Ba contact of 4.46 Å isn't counted as a bond, but is at most 5% longer than the bonds in Ba metal, so the crystal's bonding may well be three-dimensional after all."]}, "run_times": {"relaxation_and_ground_state": ["The learned potential PET-MAD, first guess at the structure, which DFT may not use (5 atoms): 17 s on 4 vCPUs (AMD EPYC).", "r²SCAN+rVV10 single point, 8 runs (5 atoms): from 11 s (120 k-points, light settings) to 79 s (120 k-points, spin-polarised, light settings) on 4 vCPUs (AMD EPYC), summing to 5.8 min.", "r²SCAN+rVV10 single point, 2 runs (10 atoms, 64 k-points, spin-polarised, light settings): 30 to 41 s each on 16 vCPUs (AMD EPYC).", "r²SCAN+rVV10 relaxation, 5 runs (5 atoms): from 16 s (144 k-points, 7 steps) to 90 s (336 k-points, spin-polarised, 6 steps) on 16 vCPUs (AMD EPYC), summing to 3.6 min.", "r²SCAN+rVV10 single point with band energies (5 atoms, 336 k-points, bands at 261 k-points, spin-polarised): 35 s on 16 vCPUs (AMD EPYC).", "Together these used 1.8 vCPU-hours."]}}